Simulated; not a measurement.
{"formula": "PmRhTeO6", "space_group": "P-31c", "property": "refractive index and optical absorption", "method": {"name": "r²SCAN by independent particles, moved to HSE06's gap, without excitons, local fields, phonons or spin–orbit coupling", "program": "our DFT code", "known_error": "We have no test with 4f electrons held in the core, and in our tests on 54 other crystals with direct gaps over 1.2 eV, it missed the refractive index measured below the gap by 3% on average."}, "notes": ["If p, d or f levels of Te form a band edge, spin–orbit coupling mixes them, which can brighten a weak or forbidden transition, though not one that parity forbids. The 4f electrons of Pm are held in the core, so every transition from or to them is missing, and the real crystal can absorb light below these onsets.", "If this gap lies between the filled and the empty d levels of Rh, excitations within that shell can absorb light far below it.", "The onsets share the error of HSE06's gap. In our tests on 13 compounds of Ru, Rh or Os without moments, to which it gave under 2.3 eV, HSE06's gap was always wider than the measured one, by 0.35 eV on average.", "Coordinates of k are in the reciprocal axes of the conventional cell.", "The remaining notes are on the crystal's structure and ground state.", "Pm is calculated as trivalent, with its 4f electrons held in the core, so their moment and levels are left out. Its PAW file is pslibrary's, regenerated with an added f projector that was set by agreement with VASP.", "The gap in r²SCAN is usually too narrow, but the 4f levels that are left out, above all Pr's and Tb's, can really lie inside a wide gap, and make the real one narrower still.", "The ground state's values with spin–orbit coupling are our DFT code's without it, plus the changes that VASP finds in r²SCAN, since our DFT code can't add it with our PAW files that hold 4f electrons in the core."], "values": {"refractive_index_at_long_wavelengths": 2.06, "electronic_permittivity": 4.23, "refractive_index_at_589_nm": 2.11, "refractive_index_at_589_nm_by_polarisation": {"across c": 2.16, "along c": 2.01}, "birefringence_at_long_wavelengths": 0.132, "birefringence_at_589_nm": 0.151, "abbe_number": 28, "onset_of_direct_absorption_at_1_per_μm_eV": 4.18, "onset_above_band_gap_eV": 0.14, "onset_of_direct_absorption_at_10_per_μm_eV": 4.4, "direct_absorption_at_589_nm_per_μm": 0, "efficiency_of_an_ideal_solar_cell_0.5_μm_thick_by_direct_absorption_percent": 0.0}, "structure": {"cell": {"a": 5.218, "c": 10.057}, "sites": [["Pm", "2b", 0, 0, 0], ["Rh", "2c", "1/3", "2/3", 0.25], ["Te", "2d", "2/3", "1/3", 0.25], ["O", "12i", 0.0137, 0.3689, 0.6427]], "relaxed_in": "r²SCAN", "starting_structure": "a calculated one from the Alexandria database"}, "ground_state": {"method": "r²SCAN", "program": "our DFT code", "energy_above_hull_meV_per_atom": 0, "magnetic_order_without_4f_moments": "none"}, "notes_on_the_results": {"notes": ["Every transition is moved up by 1.57 eV, which makes the least direct gap 4.15 eV, as in HSE06. The band gap in HSE06 is 4.04 eV, and without phonons nothing is absorbed between the two.", "The transition across r²SCAN's least direct gap, at a point near k = (0.52, −0.22, 0.47), is forbidden or nearly so: its Kane energy 2|p|²/m is under 0.01 eV. The first transition at that point whose mean Kane energy is 1 eV or more lies 2.76 eV higher.", "The polarisations' onsets lie close together: their spread, from where one reaches 1 per μm to where all do, is 0.01 eV.", "Up to 11 eV, the mean ε₂, smoothed by 0.1 eV, has peaks of 2.3 at 4.7 eV and 7.7 at 7.3 eV."]}, "run_times": {"this_property": ["Our DFT code, HSE06 single point with band energies (18 atoms, 48 k-points, bands at 5 k-points): 2.8 min on 16 vCPUs (Intel Xeon).", "Our DFT code, r²SCAN single point with independent-particle optics (18 atoms, 75 k-points, 153 bands, k·p interpolation between the k-points): 2.1 min on 4 vCPUs (Intel Xeon).", "Our DFT code, r²SCAN single point with independent-particle optics (18 atoms, 75 k-points, 1 k-point for the optics, 49 empty bands): 33 s on 4 vCPUs (Intel Xeon).", "Together these used 56 vCPU-minutes."]}}